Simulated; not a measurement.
{"formula": "Co3Sn5Ge", "space_group": "C2/m", "property": "magnetic moments under pressure", "method": {"name": "r²SCAN, from cells of slightly less and more volume with the shape and atoms relaxed, at 0 K", "program": "dft", "known_error": "In our tests of r²SCAN on three strongly magnetic metals, the net moment's fall with pressure was within 12% of the measured one in two of them, but three times too small in YFe₂, and in 29 crystals whose d ln m/d ln V was 1 or more, another meta-GGA found no magnetic order in half, and typically differed by a factor of two in the rest."}, "notes": ["The values leave out spin–orbit coupling.", "The remaining notes are on the crystal's structure and ground state.", "r²SCAN puts the magnetic metals Cr, Fe and Co too low in energy beside many of their compounds, so one that has been made can seem unstable, most of all where that element is among its competing phases. r²SCAN puts grey tin, the reference for Sn, about 0.1 eV per atom too far below white tin, the metal (against the real difference in Mehl et al., arXiv:2010.07168). So a metal's formation energy can be about 0.1 eV too high for each Sn atom, as our fit to measured intermetallics also finds, with a wide scatter. That changes its energy above the hull only where elemental Sn is a competing phase.", "r²SCAN can give a metal moments that are too large, or that the real one lacks, and can choose the wrong order."], "caution": "Some of these results are doubtful; see the notes after them.", "values": {"log_moment_slope_with_log_volume": null, "hydrostatic_bulk_modulus_GPa": 84.7}, "structure": {"cell": {"a": 10.832, "b": 8.729, "c": 9.088, "beta": 120.25}, "sites": [["Co", "2a", 0, 0, 0], ["Co", "2c", 0, 0, 0.5], ["Co", "4i", 0.3016, 0, 0.3151], ["Co", "4i", 0.3372, 0, 0.8264], ["Sn", "4g", 0, 0.2841, 0], ["Sn", "4i", 0.2337, 0, 0.0115], ["Sn", "4i", 0.4413, 0, 0.6358], ["Sn", "8j", 0.1732, 0.2178, 0.6601], ["Ge", "4i", 0.0853, 0, 0.3042]], "relaxed_in": "r²SCAN", "starting_structure": "a calculated one from the Alexandria database"}, "ground_state": {"method": "r²SCAN", "program": "dft", "energy_above_hull_meV_per_atom": 110, "magnetic_order": "ferromagnetic"}, "notes_on_the_results": {"notes": ["With 2% less and more volume (steps of 0.02 in ln V), and the shape and atoms relaxed, in the same magnetic order, the pressure changes by +1.70 and −1.69 GPa, which is a bulk modulus of 84.7 GPa. Each 1% of volume changes a by 0.33%, b by 0.26% and c by 0.31%, and the angles too.", "The integral of the spin density's size, which is 0.31 μB per atom, changes by −10.51% when squeezed and by +5.33% when stretched. Those make no single slope, as where the spin state changes. The squeezed side alone gives a d ln m/d ln V of 5.26 and the stretched side 2.67, and neither counts as a result."]}, "run_times": {"this_property": ["r²SCAN relaxation in a fixed cell, 9 runs (18 atoms, 245 k-points, spin-polarised): from 71 s (2 steps) to 8.1 min (4 steps) on 16 vCPUs, summing to 32 min."]}}